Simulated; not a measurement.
{"series": "The Σ49 (9-14)[11-2] symmetric tilt boundary in bcc crystals", "what_changes": "the crystal", "about": "These values are gathered from the members' own records, and the series may have further members that aren't given here. A pair of members is compared in the methods that have both. The methods disagree on it if two put it in opposite orders, each by more than any stated margin, and it's otherwise too close to tell if one is within that margin. Signs are counted likewise. A percentage is null where the mean size is within the margin. Agreement between methods doesn't show that they're right.", "quantities": [{"quantity": "the boundary's energy, in J/m²", "methods_and_checks": [{"for": ["Mo", "Nb", "Ta", "W"], "about": "DFT at 0 K in the DFT code, on the lowest form that a search with potentials found, but for any that was set aside. r²SCAN relaxed it, and PBEsol and RPBE are single points, scaled to their own bulk volumes. The parted faces keep the boundary's repeat, with no larger reconstruction, and may keep part of the boundary. This sort missed its lab check, of clean boundaries in metals. The median of three of our higher-energy boundaries stood for a polycrystal. The energies were measured hot, and ours are at 0 K. Works of separation are unchecked."}, {"for": ["V"], "about": "DFT at 0 K in the DFT code, on the lowest form that a search with potentials found, but for any that was set aside. The parted faces keep the boundary's repeat, with no larger reconstruction, and may keep part of the boundary. This sort missed its lab check, of clean boundaries in metals. The median of three of our higher-energy boundaries stood for a polycrystal. The energies were measured hot, and ours are at 0 K. Works of separation are unchecked."}], "members": [{"member": "Mo", "r²SCAN": 2.338, "PBEsol": 2.277, "RPBE": 2.087}, {"member": "Nb", "note": "Few or none of the search's random starts led straight to this form, so a lower one may well exist. The grains are distorted even in their middles (an atom's neighbours lie up to 0.15 Å from their places), so the two boundaries interact. ", "r²SCAN": 1.337, "PBEsol": 1.427, "RPBE": 1.28}, {"member": "Ta", "note": "The grains are distorted even in their middles (an atom's neighbours lie up to 0.25 Å from their places), so the two boundaries interact. ", "r²SCAN": 1.377, "PBEsol": 1.457, "RPBE": 1.266}, {"member": "V"}, {"member": "W", "r²SCAN": 3.019, "PBEsol": 2.878, "RPBE": 2.668}]}, {"quantity": "the work of separation, in J/m²", "methods_and_checks": [{"for": ["Mo", "Nb", "Ta", "W"], "about": "DFT at 0 K in the DFT code, on the lowest form that a search with potentials found, but for any that was set aside. r²SCAN relaxed it, and PBEsol and RPBE are single points, scaled to their own bulk volumes. The parted faces keep the boundary's repeat, with no larger reconstruction, and may keep part of the boundary. This sort missed its lab check, of clean boundaries in metals. The median of three of our higher-energy boundaries stood for a polycrystal. The energies were measured hot, and ours are at 0 K. Works of separation are unchecked."}, {"for": ["V"], "about": "DFT at 0 K in the DFT code, on the lowest form that a search with potentials found, but for any that was set aside. The parted faces keep the boundary's repeat, with no larger reconstruction, and may keep part of the boundary. This sort missed its lab check, of clean boundaries in metals. The median of three of our higher-energy boundaries stood for a polycrystal. The energies were measured hot, and ours are at 0 K. Works of separation are unchecked."}], "members": [{"member": "Mo", "r²SCAN": 4.39, "PBEsol": 4.69, "RPBE": 3.77}, {"member": "Nb", "note": "Few or none of the search's random starts led straight to this form, so a lower one may well exist. The grains are distorted even in their middles (an atom's neighbours lie up to 0.15 Å from their places), so the two boundaries interact. ", "r²SCAN": 3.56, "PBEsol": 3.76, "RPBE": 3.02}, {"member": "Ta", "note": "The grains are distorted even in their middles (an atom's neighbours lie up to 0.25 Å from their places), so the two boundaries interact. ", "r²SCAN": 4.32, "PBEsol": 4.38, "RPBE": 3.7}, {"member": "V"}, {"member": "W", "r²SCAN": 5.04, "PBEsol": 5.27, "RPBE": 4.4}]}, {"quantity": "the excess volume, in Å³/Å²", "methods_and_checks": [{"for": ["Mo", "Nb", "Ta", "W"], "about": "DFT at 0 K in the DFT code, on the lowest form that a search with potentials found, but for any that was set aside. r²SCAN relaxed it, and PBEsol and RPBE are single points, scaled to their own bulk volumes. The parted faces keep the boundary's repeat, with no larger reconstruction, and may keep part of the boundary. This sort missed its lab check, of clean boundaries in metals. The median of three of our higher-energy boundaries stood for a polycrystal. The energies were measured hot, and ours are at 0 K. Works of separation are unchecked."}, {"for": ["V"], "about": "DFT at 0 K in the DFT code, on the lowest form that a search with potentials found, but for any that was set aside. The parted faces keep the boundary's repeat, with no larger reconstruction, and may keep part of the boundary. This sort missed its lab check, of clean boundaries in metals. The median of three of our higher-energy boundaries stood for a polycrystal. The energies were measured hot, and ours are at 0 K. Works of separation are unchecked."}], "members": [{"member": "Mo", "r²SCAN": 0.3}, {"member": "Nb", "note": "Few or none of the search's random starts led straight to this form, so a lower one may well exist. The grains are distorted even in their middles (an atom's neighbours lie up to 0.15 Å from their places), so the two boundaries interact. ", "r²SCAN": 0.21}, {"member": "Ta", "note": "The grains are distorted even in their middles (an atom's neighbours lie up to 0.25 Å from their places), so the two boundaries interact. ", "r²SCAN": 0.17}, {"member": "V"}, {"member": "W", "r²SCAN": 0.33}]}]}